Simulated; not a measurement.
{"formula": "AgCd3PS6", "space_group": "Cc", "property": "effective masses", "method": {"name": "r²SCAN without spin–orbit coupling or phonons, as the bare bands' conductivity masses, averaged over each edge's carriers at 300 K", "program": "The DFT code and BoltzTraP2 26.3.1", "known_error": "In our tests against HSE06 with spin–orbit coupling, r²SCAN's mean masses were 8% off for the electrons of 12 semiconductors and 13% off for the holes of nine, which were mostly too light."}, "notes": ["A carrier's mass is the harmonic mean over directions.", "The distance to the next band is the least at one k-point, among the states within 0.1 eV of the edge.", "The remaining notes are on the crystal's structure and ground state.", "r²SCAN puts Cu's and Ag's filled d levels too high, so such a compound's gap is typically 0.6 to 1.1 eV too narrow, and can close."], "values": {"electron_mass_mₑ": 0.43, "electron_masses_by_direction_mₑ": {"along [10−1]": 0.38, "along b": 0.46, "along [101]": 0.46}, "electron_density_of_states_mass_mₑ": 0.4, "effective_density_of_conduction_states_at_300_K_per_cm3": 6.4e+18, "conduction_bottom_at": "Γ", "distance_to_the_next_conduction_band_eV": 0.3, "hole_mass_mₑ": 1.8, "hole_masses_by_direction_mₑ": {"along b": 0.93, "along c": 2.9, "normal to the bc plane": 4.5}, "hole_density_of_states_mass_mₑ": 3.6, "effective_density_of_valence_states_at_300_K_per_cm3": 1.7e+20, "valence_top_at": "Γ", "distance_to_the_next_valence_band_eV": 0.0}, "structure": {"cell": {"a": 12.367, "b": 7.167, "c": 12.386, "beta": 110.93}, "sites": [["Ag", "4a", 0, 0.2061, 0], ["Cd", "4a", 0.1397, 0.4383, 0.3477], ["Cd", "4a", 0.2812, 0.0896, 0.8408], ["Cd", "4a", 0.3153, 0.3631, 0.1486], ["P", "4a", 0.0623, 0.2703, 0.5881], ["S", "4a", 0.0202, 0.0356, 0.6605], ["S", "4a", 0.1826, 0.2598, 0.9557], ["S", "4a", 0.2398, 0.2701, 0.6402], ["S", "4a", 0.3081, 0.2533, 0.3364], ["S", "4a", 0.4933, 0.0004, 0.1366], ["S", "4a", 0.4935, 0.2544, 0.9102]], "relaxed_in": "r²SCAN", "starting_structure": "a calculated one from the Materials Cloud three-dimensional crystals database, as copied in the data set Massive Atomic Diversity"}, "ground_state": {"method": "r²SCAN", "program": "dft", "energy_above_hull_meV_per_atom": 1, "magnetic_order": "none"}, "run_times": {"this_property": ["r²SCAN single point with band energies, 6 runs (22 atoms, 24 k-points): from 18 s (bands at 34 k-points) to 2.1 min (bands at 320 k-points) on 16 vCPUs (AMD EPYC), summing to 7.0 min.", "BoltzTraP2, band interpolation and Boltzmann transport (22 atoms, 7 bands, 532 irreducible k-points): 20 s on 4 vCPUs (AMD EPYC).", "Together these used 1.9 vCPU-hours."]}}